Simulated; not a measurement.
{"formula": "CoNi5Al6", "space_group": "Cmmm", "property": "altermagnetism and spin splitting", "method": {"name": "r²SCAN", "program": "dft", "known_error": "Its classing of a given order agreed with a second analysis for all 137 antiferromagnets in our tests, so it is as sure as the calculated order and structure."}, "notes": ["The remaining notes are on the crystal's structure and ground state.", "r²SCAN puts the magnetic metals Cr, Fe and Co too low in energy beside many of their compounds, so one that has been made can seem unstable, most of all where that element is among its competing phases.", "r²SCAN can give a metal moments that are too large, or that the real one lacks, and can choose the wrong order."], "values": {"is_altermagnet": false, "largest_spin_moment_within_a_sphere_μB": 1.19}, "structure": {"cell": {"a": 4.051, "b": 12.144, "c": 5.728}, "sites": [["Co", "2a", 0, 0, 0], ["Ni", "2d", 0, 0, 0.5], ["Ni", "4i", 0, 0.3329, 0], ["Ni", "4j", 0, 0.3321, 0.5], ["Al", "4l", 0, 0.5, 0.2498], ["Al", "8n", 0, 0.1662, 0.2498]], "relaxed_in": "r²SCAN", "starting_structure": "a calculated one from the Alexandria database"}, "ground_state": {"method": "r²SCAN", "program": "dft", "energy_above_hull_meV_per_atom": 4, "magnetic_order": "antiferromagnetic"}, "notes_on_the_results": {"notes": ["In the calculated order, spins are parallel out to 5.73 Å, and opposed in all of the Co–Co pairs at 6.40 Å and in none at 7.02 Å. The real crystal's pattern can be another.", "It isn't an altermagnet, since a translation takes one spin's atoms to the other's, which makes the two spins' bands the same at every k-point. None of the orders that were searched is one."]}}